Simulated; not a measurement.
{"formula": "Ba3CuPtO6", "space_group": "C2/c", "property": "relaxed structure and formation energy", "method": {"name": "r²SCAN+U (U = 3 eV on Cu)", "program": "dft", "known_error": "On oxides, oxysalts and halides of mono- and divalent Cu in our tests, each left out of the fit of its elements' energies, it missed measured formation enthalpies by 0.02 eV per atom on average. Its competing phases and elements may have used one too. Put on one zero, their energies agreed within 0.13 meV per atom in nine of ten, but about one magnetic run in fifty ended in another state."}, "notes": ["A learned potential took the relaxation's first steps, and DFT finished it. No distortion of lower symmetry was looked for, except any that an order of spins or orbitals brings, so the crystal may be unstable against one.", "The values with spin–orbit coupling rest on a further run, with no atom moved and the spins started along c. All the others leave it out.", "The hull is built from a list of measured and predicted phases of these elements, in the same method. Most of those were relaxed by a learned potential and then loosely by DFT, which in a few left the potential's cell as it was.", "The energies of the metals with a U, and of O₂, F₂ and Cl₂, each have a shift that is fitted to measured formation enthalpies.", "A label such as Ba1 counts that element's sites, in the structure's order.", "The formation energy is relative to bcc Ba, Cu's fitted energy, fcc Pt and O₂'s fitted energy.", "Our list of phases has no other structure of this formula, so none was compared.", "In our tests on ten oxides and oxychlorides of divalent Cu, the gap in r²SCAN with a U missed measured ones by 0.4 eV on average, and was from 1.0 too narrow to 0.4 too wide.", "r²SCAN+U can choose the wrong magnetic order, or give one to a crystal that really has none.", "Where Cu is beyond divalent, the gap and the moments can be false: r²SCAN with a U gave both to LaCuO₃, whose films are paramagnetic metals (Wang et al., arXiv:2504.07369, 2025)."], "caution": "Some of these results are doubtful; see the notes after them.", "structure": {"cell": {"a": 9.672, "b": 10.227, "c": 6.988, "beta": 93.38}, "sites": [["Ba", "4e", 0, 0.1005, 0.25], ["Ba", "8f", 0.1823, 0.4248, 0.3785], ["Cu", "4e", 0, 0.6992, 0.25], ["Pt", "4c", 0.25, 0.25, 0], ["O", "8f", 0.0588, 0.3306, 0.0261], ["O", "8f", 0.1488, 0.0796, 0.9248], ["O", "8f", 0.2047, 0.3119, 0.7249]], "relaxed_in": "r²SCAN+U (U = 3 eV on Cu)", "before_relaxation": {"source": "a guess, made by putting other elements into another crystal's structure, and relaxing or resizing it with learned potentials", "space_group": "C2/c", "cell": {"a": 9.708, "b": 10.235, "c": 7.001, "beta": 92.94}, "sites": [["Ba", "4e", 0, 0.0989, 0.25], ["Ba", "8f", 0.1814, 0.4244, 0.3799], ["Cu", "4e", 0, 0.6998, 0.25], ["Pt", "4c", 0.25, 0.25, 0], ["O", "8f", 0.0597, 0.3282, 0.027], ["O", "8f", 0.151, 0.0787, 0.9254], ["O", "8f", 0.2057, 0.3112, 0.7266]]}}, "values": {"formation_energy_eV_per_atom": -2.106, "energy_above_hull_meV_per_atom": 0, "band_gap_eV": 1.5, "gap_is_direct": false, "least_direct_gap_eV": 1.53, "density_g_per_cm3": 7.38, "volume_Å3_per_atom": 15.68, "magnetic_order": "antiferromagnetic", "kind_of_order_is_decided_in_this_method": true, "net_moment_μB_per_formula_unit": 0.0, "formation_energy_with_spin_orbit_eV_per_atom": -2.114, "band_gap_with_spin_orbit_eV": 1.44, "dimensions_of_bonding": 3, "is_polar": false, "nearest_neighbours_Å": {"Cu–O": 2.0, "Pt–O": 2.04, "Ba–O": 2.6}, "neighbours": {"Ba1": "8 O at 2.60 to 2.99 Å", "Ba2": "8 O at 2.61 to 2.98 Å", "Cu": "4 O at 2.00 Å [CuO₄ square, angles 81 to 98°]", "Pt": "6 O (2 at 2.04 and 4 at 2.05 Å) [PtO₆ octahedron, angles 79 to 101°]", "O1 and O3": "1 Cu at 2.00 Å, 1 Pt at 2.04 to 2.05 Å (Cu–O–Pt 93°) and 4 Ba at 2.64 to 2.99 Å", "O2": "1 Pt at 2.05 Å and 4 Ba at 2.60 to 2.77 Å"}, "shortest_distances_of_other_pairs_Å": {"Cu–Pt": 2.94, "Ba–Pt": 3.29, "Ba–Cu": 3.41, "Ba–Ba": 3.71}, "lowest_mixture_of_other_formulas": [{"formula": "Ba5Pt2O9", "space_group": "P321", "share_of_atoms": 0.485, "formation_energy_eV_per_atom": -2.266, "structure_is_from": "the Materials Project"}, {"formula": "BaCuO2", "space_group": "Cmcm", "share_of_atoms": 0.364, "formation_energy_eV_per_atom": -1.914, "structure_is_from": "the Materials Project"}, {"formula": "BaPtO3", "space_group": "P6_3cm", "share_of_atoms": 0.151, "formation_energy_eV_per_atom": -1.827, "structure_is_by_analogy": true}], "energy_above_that_mixture_meV_per_atom": -34}, "notes_on_the_results": {"notes": ["The relaxed crystal is itself among the listed phases, one built by analogy with a form of Sr₃CuPtO₆.", "Occupations of the d shells' natural orbitals, out of 1 for each spin, with U = 3 eV on Cu: Cu, majority 1.00 × 3, 0.99, 0.98 and minority 1.00 × 3, 0.98, 0.40.", "The electrons with a U may settle in several states, and this is the lowest that a search found in this cell.", "The band gap is indirect, from Γ to the zone-boundary point k = (0, 1, 0.5). The least direct gap lies at Γ. Here k is in the reciprocal axes of the conventional cell."]}, "run_times": {"relaxation_and_ground_state": ["The learned potential PET-MAD, first guess at the structure, which DFT may not use (22 atoms): 11 s on 4 vCPUs (Intel Xeon).", "r²SCAN+U single point, 9 runs (22 atoms): from 15 s (30 k-points, light settings) to 35 s (30 k-points, spin-polarised) on 4 vCPUs (AMD EPYC), summing to 4.0 min.", "r²SCAN+U single point, 10 runs (spin-polarised): from 19 s (44 atoms, 16 k-points, light settings) to 38 s (22 atoms, 120 k-points) on 16 vCPUs (AMD EPYC), summing to 3.9 min.", "r²SCAN+U search for the lowest filling of the orbitals, 2 runs (22 atoms, 8 k-points, spin-polarised, light settings): 23 to 50 s each on 4 vCPUs (AMD EPYC).", "r²SCAN+U relaxation (22 atoms, 30 k-points, spin-polarised, 5 steps): 18 s on 16 vCPUs (AMD EPYC).", "r²SCAN+U single point with band energies, 4 runs (22 atoms, spin-polarised): from 14 s (16 k-points, bands at 11 k-points) to 63 s (120 k-points, bands at 77 k-points) on 16 vCPUs (AMD EPYC), summing to 2.6 min.", "r²SCAN+U+SOC single point with band energies (22 atoms, 16 k-points, bands at 11 k-points): 2.2 min on 16 vCPUs (AMD EPYC).", "Together these used 2.8 vCPU-hours."]}}